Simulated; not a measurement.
{"formula": "Ag14ZnSb", "space_group": "Amm2", "property": "electric field gradients and quadrupole couplings", "method": {"name": "r²SCAN", "program": "dft", "known_error": "In our tests on 74 crystals, 83 quadrupole couplings of various elements lay typically 10% from the measured ones, and within 25% four times in five, though small ones can be far off."}, "notes": ["Spin–orbit coupling is left out, which can move the gradients at and beside Sb. In our tests it moved some heavy elements' by next to nothing, and Bi's in Bi₂Se₃ by over half."], "caution": "Some of these results are doubtful; see the notes after them.", "structure": {"cell": {"a": 9.521, "b": 5.861, "c": 10.108}, "sites": [["Ag", "2a", 0, 0, 0], ["Ag", "2a", 0, 0, 0.4998], ["Ag", "4c", 0.2435, 0, 0.6663], ["Ag", "4c", 0.2512, 0, 0.1691], ["Ag", "4d", 0, 0.2482, 0.2497], ["Ag", "4e", 0.5, 0.2481, 0.5835], ["Ag", "8f", 0.247, 0.2448, 0.4185], ["Zn", "2b", 0.5, 0, 0.3306], ["Sb", "2b", 0.5, 0, 0.8344]], "relaxed_in": "r²SCAN", "starting_structure": "a calculated one from the Alexandria database"}, "values": {"sites": null}, "ground_state": {"method": "r²SCAN", "program": "dft", "energy_above_hull_meV_per_atom": 39, "magnetic_order": "none"}, "notes_on_the_results": {"notes": ["The gradients are for atoms at rest. Vzz is the tensor's principal value of largest size, in 10²¹ V/m², and η its asymmetry. C_Q is the size of eQVzz/h, for ¹²¹Sb, which has spin 5/2 and Q = −543 mb (Stone, IAEA, INDC(NDS)-0833, 2021). A site's number counts its element's sites in the structure's order. None is given as a value, since a gradient at Sb didn't settle.", "The gradient at Sb didn't settle, since its Vzz of about −1.86 changes by 0.95 on a coarser mesh of k-points.", "Vzz at other sites: Ag1 +0.27 (with η = 0.80, so of unsure sign), Ag2 −1.17, Ag3 −1.22, Ag4 −0.61, Ag5 +0.45, Ag6 +1.74, Ag7 −1.11, Zn +1.06 (with η = 0.93, so of unsure sign). Vzz at Ag1 and Ag5 is unsure, since it changes much with the k-points.", "At another element's site that isn't called unsure, a coarser mesh of k-points may change the gradient by up to a quarter, or by 0.04 × 10²¹ V/m² where it is small."]}, "run_times": {"this_property": ["r²SCAN single point with electric field gradients, 2 runs (16 atoms): 30 s (336 k-points) and 53 s (847 k-points) on 16 vCPUs (Intel Xeon)."]}}